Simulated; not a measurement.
{"formula": "Rb", "space_group": "Fddd", "property": "relaxed structure and formation energy", "method": {"name": "r²SCAN", "program": "dft", "known_error": "On elements in our tests, it missed measured volumes by 1.5% on average. Its competing phases and elements may have used any of our builds. Put on one zero, their energies agreed within 0.13 meV per atom in nine of ten, but about one magnetic run in fifty ended in another state."}, "notes": ["A learned potential took the relaxation's first steps, and DFT finished it. No distortion of lower symmetry was looked for, except any that an order of spins or orbitals brings, so the crystal may be unstable against one.", "The hull is built from a list of measured and predicted phases of these elements, in the same method. Most of those were relaxed by a learned potential and then loosely by DFT, which in a few left the potential's cell as it was.", "The states at the Fermi level are averaged over about 0.1 eV.", "The formation energy is relative to bcc Rb."], "values": {"formation_energy_eV_per_atom": 0.061, "energy_above_hull_meV_per_atom": 61, "cohesive_energy_eV_per_atom": 0.69, "band_gap_eV": 0.0, "states_at_fermi_level_per_eV_per_atom": 0.89, "unenhanced_sommerfeld_coefficient_mJ_per_K2_per_mol_of_atoms": 2.1, "density_g_per_cm3": 1.46, "volume_Å3_per_atom": 97.32, "magnetic_order": "none", "dimensions_of_bonding": 3, "is_polar": false, "nearest_neighbours_Å": {"Rb–Rb": 4.62}, "neighbours": {"Rb": "7 Rb at 4.62 to 4.95 Å"}}, "measured": ["Measured on Rb (Im-3m): Sommerfeld coefficient 2.41 mJ/(K²·mol of atoms) (low-temperature calorimetry).", "Measured on Rb (phase not stated): band gap 0 eV (a metal, no gap).", "Measured on Rb (Im-3m): band gap 0 eV (a metal, no gap).", "Measured on Rb (Im-3m): cohesive energy 0.86 eV per atom (with the zero-point energy taken out).", "Measured on Rb (Im-3m): cohesive energy 18.9 kcal/mol (at 0 K).", "Measured on Rb (Im-3m): cohesive energy 0.85 eV per atom.", "Measured on Rb (bcc, Im-3m): density 1.52 g/cm³.", "Measured on Rb (Im-3m): density 1.53 g/cm³ (at STP).", "Measured on Rb (body-centered cubic, Im-3m): density 1.532 g/cm³.", "Measured on Rb (Im-3m): volume 88.37 Å³/atom (77 K, diffraction).", "Measured on Rb (Im-3m): volume 88.23 Å³/atom (77 K, diffraction).", "Measured on Rb (Im-3m): volume 88.14 Å³/atom (77 K, diffraction)."], "structure": {"origin_choice": 2, "cell": {"a": 4.892, "b": 17.83, "c": 17.853}, "sites": [["Rb", "16f", 0.125, 0.2544, 0.125]], "relaxed_in": "r²SCAN", "before_relaxation": {"source": "a calculated one from the Materials Project", "space_group": "Fddd", "origin_choice": 2, "cell": {"a": 4.902, "b": 17.709, "c": 17.726}, "sites": [["Rb", "16f", 0.125, 0.255, 0.125]]}}, "notes_on_the_results": {"notes": ["Another structure of this formula, a measured one (COD 9012877) in space group Im-3m, lies 60 meV per atom below the crystal. That structure has a formation energy of 0.001 eV per atom and 95.0 Å³ per atom, and is listed with 1 atom in its primitive cell. On its own mesh of k-points, that structure's gap is zero in r²SCAN.", "No moments survive from a start with parallel spins."]}, "run_times": {"relaxation_and_ground_state": ["r²SCAN single point (4 atoms, 24 k-points, spin-polarised): 15 s on 4 vCPUs (AMD EPYC).", "r²SCAN relaxation, 2 runs (4 atoms): 9 s (160 k-points, 5 steps) and 22 s (648 k-points, 4 steps) on 16 vCPUs (AMD EPYC).", "r²SCAN single point with band energies (4 atoms, 160 k-points, bands at 121 k-points): 7 s on 16 vCPUs (AMD EPYC).", "Together these used 11 vCPU-minutes."]}}